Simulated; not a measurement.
{"material": "amorphous SiO₂/largely crystalline HfO₂ with an oxide layer of Tl, at 3.6×10¹⁴ cations/cm²", "family": "thinner and thicker dipole layers between amorphous silica and largely crystalline hafnia", "design": {"dopant": "Tl", "codopant": null, "share": 50, "cations": 4}, "added_cations_1e14_per_cm2": {"Tl": 3.63}, "method": "Learned potentials made this structure. NEP89 quenched the two films, and PET-MAD relaxed them, and then, with every mass set to 25 u, melted the middle of the stack at 5000 K, held it at 3200 K for 4.5 ps, cooled it to 1400 K in 9 ps and then to 100 K, and relaxed it. r²SCAN at 500 eV (PAW, Γ point, dipole correction) then relaxed it for up to 12 steps, towards 0.12 eV/Å. Atoms tagged 0 stayed where the potentials put them, and those tagged 2 moved as one body. The undoped stacks' and crystalline oxides' values were calculated beforehand in the DFT code, with the same PAW files. A threshold shift is the vacuum step of a blank, which is the same stack with a layer of HfO₂, less this stack's. The blank's layer has as many cations as this one. What HSE06 adds to the blank is taken from a blank with eight. No cell was tested for whether bonds still join the silica to the hafnia.", "check_against_measurements": "At this dose the method failed its check. With La, Al and Y, mean shifts from the blank were 0.165 V off, where predicting no shift gives 0.166, though the three came out in the measured order. From the stack with no layer, which wasn't the check's zero, they were 0.05 V off. The measured values were interpolated or scaled from other doses, and the other elements and quantities are unchecked at this one. No measured shift was compared for Tl.", "limits": "There is no silicon channel, gate metal or fixed charge, and the layer was put at the interface by hand. The potentials have no explicit long-range electrostatics. PET-MAD's energies favour large dipoles more than r²SCAN's do, so it probably exaggerates differences between layers. The slab's free faces can set its gap. The melt's height is fixed by an assumed volume for each oxide, which the added thickness mostly repeats.", "note": "This is one small glass. Its step scatters from glass to glass by 0.6 to 1.2 V, depending on the layer, so only the mean of many is a prediction. A state's shares are as the DFT code divides it among the atoms, and another division would give other shares.", "zero_of_the_shifts": "The blank only adds HfO₂ to HfO₂, which should shift nothing, yet its vacuum step lies 0.21 ± 0.05 V from that of the stack with no layer, for an unknown cause. So the zero of these shifts is unsure by about that much, and those from the blank were mostly more negative than the measured ones.", "threshold_shift_of_all_cells_V": {"mean": -0.675, "standard_error": 0.078, "cells": 127, "mean_from_the_stack_with_no_layer": -0.463}, "r2SCAN": {"vacuum_step_hafnia_less_silica_eV": -0.277, "slab_gap_eV": 3.595, "highest_filled_state_shares": {"O": 0.8, "Si": 0.0, "Hf": 0.04, "Tl": 0.15}, "lowest_empty_state_shares": {"O": 0.38, "Si": 0.01, "Hf": 0.08, "Tl": 0.53}, "threshold_shift_V": -1.294, "largest_force_left_eV_per_angstrom": 0.1, "dopants": {"Tl": {"effective_coordination_number": 2.81, "oxygen_bond_angstrom": 2.553, "share_of_its_oxygens_on_Si": 0.09, "share_of_its_oxygens_on_Hf": 0.91}}, "Si_O_Si_bridges": 47, "oxygens_on_one_Si": 2, "O_O_bonds": 0}, "structure_from_the_learned_potentials": {"cell_angstrom": [10.5, 10.5, 28.0], "elements": "O O O O O Si Si O O O O O O O Si O O Si O O O Si Si Si Si O O Si O O O Si O Si O O O O O O O Si O O O Si O Si O O Si Si O O Si O Si O O Si Si O O O Si O Si O O Si O Si Hf Hf Hf Hf Hf O O O O Hf O O Hf O Hf Hf Hf O O O O Hf O Hf O O O O O O O O O O O O O O O Hf Hf O Hf O Hf O O O Hf O Hf O O O O Hf O Hf O Hf Hf Hf O O O O O O O O O Hf Tl O O Tl Tl Tl", "tags": "111011110011111000011110100010110000011011011000010000010010110001100001212121212122212122111222111222212211211212212212111122111111212212212211111111", "positions_angstrom": [[2.791, 8.365, 12.94], [1.926, 7.804, 10.599], [2.174, 4.676, 10.096], [6.349, 4.383, 5.809], [7.026, 9.0, 9.334], [3.581, 6.914, 12.814], [1.913, 4.489, 11.679], [4.665, 7.003, 11.575], [3.03, 7.819, 6.162], [0.044, 4.913, 8.54], [10.405, 0.314, 9.95], [8.145, 3.355, 12.168], [8.456, 10.078, 11.577], [6.53, 5.184, 11.577], [1.977, 9.033, 11.732], [4.617, 9.996, 6.33], [5.6, 1.878, 5.816], [1.66, 4.864, 8.596], [2.139, 3.711, 7.564], [2.451, 5.759, 12.525], [7.285, 7.696, 11.553], [6.689, 3.593, 11.467], [2.456, 8.868, 9.443], [7.954, 4.515, 6.074], [6.142, 6.631, 11.032], [3.749, 8.804, 8.511], [10.024, 2.492, 7.495], [2.183, 3.877, 5.943], [6.586, 2.987, 9.959], [4.959, 3.397, 7.889], [0.57, 9.701, 12.267], [9.621, 3.136, 11.524], [3.728, 3.622, 5.513], [8.817, 10.15, 6.21], [9.662, 0.844, 5.478], [1.021, 2.878, 5.348], [1.15, 9.013, 8.508], [5.466, 2.958, 12.319], [6.263, 6.555, 9.409], [2.187, 6.271, 8.001], [0.308, 4.177, 11.944], [4.05, 2.245, 11.822], [5.723, 0.973, 8.288], [9.448, 8.413, 9.928], [2.658, 10.034, 10.61], [6.803, 7.678, 8.361], [1.872, 5.429, 5.534], [10.202, 9.527, 8.992], [5.679, 7.827, 7.192], [3.861, 0.988, 12.771], [5.149, 3.364, 6.261], [10.038, 2.383, 5.867], [9.385, 9.998, 7.711], [8.171, 4.303, 7.689], [5.798, 0.552, 6.706], [4.196, 2.079, 10.193], [9.48, 3.697, 8.437], [8.848, 3.365, 5.328], [10.068, 1.671, 12.081], [4.233, 8.568, 6.996], [8.016, 8.812, 10.63], [9.35, 3.13, 9.935], [7.244, 10.468, 6.326], [8.555, 5.945, 5.557], [9.135, 7.288, 6.276], [2.762, 3.198, 12.115], [5.351, 2.35, 9.08], [8.223, 7.359, 7.635], [0.26, 7.228, 6.454], [1.817, 6.752, 6.49], [8.934, 8.699, 5.475], [9.987, 0.176, 11.501], [0.991, 1.344, 22.236], [5.283, 4.75, 18.603], [3.585, 3.094, 21.151], [8.015, 6.764, 17.144], [8.834, 6.594, 21.128], [3.191, 2.625, 15.295], [2.469, 4.842, 20.856], [1.486, 4.906, 16.869], [7.714, 4.845, 20.843], [2.638, 3.232, 17.181], [4.956, 3.098, 22.625], [7.398, 10.088, 22.661], [6.25, 1.342, 22.247], [9.219, 10.165, 18.974], [3.586, 6.596, 21.149], [0.039, 1.437, 18.655], [8.832, 10.094, 21.127], [2.142, 3.091, 22.672], [9.064, 6.689, 19.02], [1.085, 6.545, 18.792], [2.543, 10.221, 15.229], [6.251, 4.844, 22.245], [10.2, 3.093, 22.603], [0.995, 4.841, 22.238], [3.82, 3.021, 18.951], [4.312, 0.935, 16.916], [6.375, 6.432, 18.396], [4.995, 1.35, 20.666], [4.996, 8.344, 20.664], [7.399, 6.594, 22.659], [2.141, 6.594, 22.665], [4.137, 8.125, 16.907], [7.715, 8.343, 20.84], [10.243, 1.347, 20.646], [9.191, 3.001, 18.981], [3.842, 9.954, 18.983], [10.243, 8.348, 20.648], [4.035, 4.911, 17.059], [1.15, 3.2, 18.687], [6.252, 8.341, 22.243], [5.497, 7.992, 15.364], [7.399, 3.095, 22.661], [0.994, 8.345, 22.236], [3.86, 6.623, 19.066], [3.584, 10.097, 21.148], [4.955, 10.097, 22.62], [1.581, 8.279, 17.019], [2.14, 10.094, 22.669], [2.575, 10.094, 17.32], [9.397, 8.223, 16.846], [5.313, 1.389, 18.59], [6.377, 10.245, 18.772], [10.202, 6.595, 22.602], [4.955, 6.595, 22.624], [1.472, 1.376, 17.084], [5.387, 8.458, 18.573], [9.098, 5.11, 16.914], [2.614, 6.538, 17.493], [5.479, 9.812, 14.673], [10.349, 4.812, 18.448], [8.832, 3.094, 21.128], [0.0, 8.388, 18.549], [2.467, 1.346, 20.853], [10.243, 4.842, 20.65], [6.285, 3.092, 18.148], [2.47, 8.347, 20.855], [4.993, 4.848, 20.665], [6.954, 6.55, 15.369], [10.199, 10.1, 22.602], [7.714, 1.343, 20.85], [6.701, 8.52, 16.972], [4.063, 0.783, 14.779], [7.992, 0.046, 16.837], [1.17, 10.092, 18.782], [4.328, 6.741, 14.208], [6.408, 4.21, 15.122], [0.896, 1.872, 14.614], [0.273, 7.836, 14.828]]}, "structure_after_r2SCAN": {"cell_angstrom": [10.5, 10.5, 28.0], "elements": "O O O O O Si Si O O O O O O O Si O O Si O O O Si Si Si Si O O Si O O O Si O Si O O O O O O O Si O O O Si O Si O O Si Si O O Si O Si O O Si Si O O O Si O Si O O Si O Si Hf Hf Hf Hf Hf O O O O Hf O O Hf O Hf Hf Hf O O O O Hf O Hf O O O O O O O O O O O O O O O Hf Hf O Hf O Hf O O O Hf O Hf O O O O Hf O Hf O Hf Hf Hf O O O O O O O O O Hf Tl O O Tl Tl Tl", "tags": "111011110011111000011110100010110000011011011000010000010010110001100001212121212122212122111222111222212211211212212212111122111111212212212211111111", "positions_angstrom": [[2.802, 8.268, 12.928], [1.914, 7.757, 10.576], [2.201, 4.617, 10.078], [6.349, 4.383, 5.809], [7.027, 8.992, 9.338], [3.628, 6.838, 12.808], [1.961, 4.398, 11.667], [4.684, 6.999, 11.555], [3.03, 7.819, 6.162], [0.044, 4.913, 8.54], [10.406, 0.296, 9.964], [8.169, 3.35, 12.144], [8.47, 10.042, 11.583], [6.505, 5.147, 11.555], [1.979, 8.956, 11.741], [4.617, 9.996, 6.33], [5.6, 1.878, 5.816], [1.66, 4.864, 8.596], [2.139, 3.711, 7.564], [2.519, 5.668, 12.499], [7.316, 7.643, 11.529], [6.702, 3.562, 11.463], [2.452, 8.847, 9.448], [7.954, 4.515, 6.074], [6.152, 6.6, 11.015], [3.749, 8.804, 8.511], [10.024, 2.492, 7.495], [2.183, 3.877, 5.943], [6.598, 2.975, 9.945], [4.959, 3.397, 7.889], [0.58, 9.644, 12.27], [9.647, 3.101, 11.52], [3.728, 3.622, 5.513], [8.817, 10.15, 6.21], [9.662, 0.844, 5.478], [1.021, 2.878, 5.348], [1.15, 9.013, 8.508], [5.501, 2.901, 12.32], [6.261, 6.544, 9.39], [2.187, 6.271, 8.001], [0.35, 4.128, 11.922], [4.095, 2.146, 11.866], [5.723, 0.973, 8.288], [9.449, 8.398, 9.908], [2.665, 9.98, 10.64], [6.803, 7.678, 8.361], [1.872, 5.429, 5.534], [10.202, 9.527, 8.992], [5.679, 7.827, 7.192], [3.967, 0.88, 12.824], [5.149, 3.364, 6.261], [10.038, 2.383, 5.867], [9.385, 9.998, 7.711], [8.171, 4.303, 7.689], [5.798, 0.552, 6.706], [4.23, 2.011, 10.222], [9.48, 3.697, 8.437], [8.848, 3.365, 5.328], [10.074, 1.637, 12.097], [4.233, 8.568, 6.996], [8.025, 8.787, 10.63], [9.375, 3.105, 9.926], [7.244, 10.468, 6.326], [8.555, 5.945, 5.557], [9.135, 7.288, 6.276], [2.787, 3.09, 12.109], [5.349, 2.342, 9.092], [8.223, 7.359, 7.635], [0.26, 7.228, 6.454], [1.817, 6.752, 6.49], [8.934, 8.699, 5.475], [10.002, 0.142, 11.521], [1.18, 0.952, 22.316], [5.447, 4.369, 18.689], [3.775, 2.702, 21.231], [8.163, 6.359, 17.203], [9.023, 6.202, 21.208], [3.257, 2.289, 15.35], [2.658, 4.451, 20.935], [1.638, 4.524, 16.962], [7.904, 4.453, 20.923], [2.791, 2.853, 17.274], [5.146, 2.706, 22.704], [7.588, 9.696, 22.741], [6.44, 0.95, 22.327], [9.391, 9.764, 19.046], [3.776, 6.204, 21.228], [0.197, 1.05, 18.738], [9.021, 9.702, 21.207], [2.332, 2.7, 22.752], [9.23, 6.301, 19.079], [1.259, 6.166, 18.879], [2.677, 9.881, 15.281], [6.44, 4.452, 22.324], [10.39, 2.702, 22.683], [1.184, 4.449, 22.318], [3.992, 2.647, 19.034], [4.435, 0.614, 16.97], [6.54, 6.047, 18.47], [5.185, 0.958, 20.746], [5.186, 7.952, 20.744], [7.589, 6.202, 22.739], [2.331, 6.202, 22.744], [4.295, 7.753, 16.982], [7.904, 7.951, 20.92], [10.432, 0.955, 20.726], [9.37, 2.618, 19.054], [4.019, 9.58, 19.037], [10.433, 7.956, 20.728], [4.199, 4.523, 17.127], [1.326, 2.813, 18.771], [6.442, 7.949, 22.323], [5.63, 7.693, 15.437], [7.588, 2.703, 22.741], [1.184, 7.953, 22.315], [4.033, 6.227, 19.136], [3.773, 9.705, 21.227], [5.144, 9.705, 22.699], [1.743, 7.898, 17.091], [2.33, 9.703, 22.748], [2.73, 9.721, 17.388], [9.549, 7.82, 16.912], [5.468, 1.015, 18.661], [6.541, 9.881, 18.823], [10.391, 6.203, 22.682], [5.144, 6.204, 22.704], [1.609, 0.997, 17.16], [5.558, 8.086, 18.65], [9.254, 4.721, 16.978], [2.773, 6.154, 17.583], [5.604, 9.52, 14.749], [10.508, 4.427, 18.515], [9.022, 2.703, 21.208], [0.16, 7.999, 18.622], [2.657, 0.954, 20.933], [10.433, 4.45, 20.73], [6.441, 2.715, 18.219], [2.66, 7.956, 20.934], [5.183, 4.457, 20.745], [7.015, 6.169, 15.451], [10.388, 9.708, 22.681], [7.904, 0.951, 20.929], [6.858, 8.153, 17.038], [4.169, 0.475, 14.836], [8.186, -0.347, 16.924], [1.346, 9.705, 18.854], [4.38, 6.612, 14.192], [6.3, 3.89, 15.147], [0.975, 1.502, 14.716], [0.463, 7.521, 14.918]]}, "run_times": ["melt and quench of 2 cells with the learned potential PET-MAD, 64 runs (150 atoms): 1,851 to 4,333 s each on 4 vCPUs (AMD EPYC, Intel Xeon).", "r²SCAN relaxation, 127 runs (150 atoms): 107 to 1,980 s each on 16 vCPUs (AMD EPYC, Intel Xeon).", "HSE06 single point, 4 runs (150 atoms): 478 to 861 s each on 16 vCPUs (AMD EPYC, Intel Xeon)."]}